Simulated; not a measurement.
{"formula": "C10H10ClN3O2S", "space_group": "P-1", "property": "refractive index and optical absorption", "method": {"name": "r²SCAN+rVV10 by independent particles, moved to HSE06's gap, without excitons, local fields, phonons or spin–orbit coupling", "program": "dft", "known_error": "In our tests on three crystals of molecules or rare-gas atoms the refractive index was 6 to 9% too high, partly because their relaxed cells are denser than the measured ones."}, "notes": ["Local fields, which are strong in a molecule or a molecular ion, would lower the index most along its bonds, and can halve the birefringence, though they hardly changed a carbonate's.", "The onsets rest on HSE06's gap, which is too narrow in such crystals, and leave out excitons, which lower a real edge and so take back much of that error, or reverse it. In our two tests, that gap lay 0.3 and 0.4 eV above the measured edge of absorption.", "Coordinates of k are in the reciprocal axes of the conventional cell."], "caution": "The crystal's structure or ground state is in some doubt; see the notes after the results.", "structure": {"cell": {"a": 4.941, "b": 9.318, "c": 12.421, "alpha": 80.92, "beta": 80.25, "gamma": 81.87}, "sites": [["C", "2i", 0.0011, 0.0604, 0.1605], ["C", "2i", 0.0515, 0.8679, 0.7473], ["C", "2i", 0.1174, 0.0942, 0.3354], ["C", "2i", 0.2255, 0.2871, 0.724], ["C", "2i", 0.2259, 0.9509, 0.1535], ["C", "2i", 0.3394, 0.9837, 0.3326], ["C", "2i", 0.373, 0.3825, 0.628], ["C", "2i", 0.4232, 0.3312, 0.0829], ["C", "2i", 0.3873, 0.9137, 0.2402], ["C", "2i", 0.4608, 0.2194, 0.8935], ["H", "2i", 0.0752, 0.3528, 0.7767], ["H", "2i", 0.1234, 0.9115, 0.9056], ["H", "2i", 0.1124, 0.2171, 0.6894], ["H", "2i", 0.2205, 0.7811, 0.7374], ["H", "2i", 0.2228, 0.4565, 0.5849], ["H", "2i", 0.3117, 0.4137, 0.1323], ["H", "2i", 0.4164, 0.2227, 0.1299], ["H", "2i", 0.3641, 0.6459, 0.944], ["H", "2i", 0.4626, 0.958, 0.3987], ["H", "2i", 0.5106, 0.3186, 0.5705], ["O", "2i", 0.1302, 0.7263, 0.5674], ["O", "2i", 0.202, 0.135, 0.5042], ["N", "2i", 0.0593, 0.1727, 0.4297], ["N", "2i", 0.3256, 0.8662, 0.0714], ["N", "2i", 0.413, 0.1967, 0.7921], ["S", "2i", 0.2459, 0.3462, 0.9658], ["Cl", "2i", 0.4114, 0.5049, 0.3266]], "relaxed_in": "r²SCAN+rVV10", "starting_structure": "a measured one from the Crystallography Open Database"}, "values": {"refractive_index_at_long_wavelengths": 1.91, "electronic_permittivity": 3.64, "refractive_index_at_589_nm": 2.07, "refractive_index_at_589_nm_by_polarisation": {"at 45° from b": 1.58, "at 40° from a": 1.96, "at 42° from c": 2.54}, "birefringence_at_long_wavelengths": 0.652, "birefringence_at_589_nm": 0.963, "abbe_number": null, "onset_of_direct_absorption_at_1_per_μm_eV": 2.71, "onset_above_band_gap_eV": 0.01, "onset_of_direct_absorption_at_10_per_μm_eV": 2.8, "direct_absorption_at_589_nm_per_μm": 0, "efficiency_of_an_ideal_solar_cell_0.5_μm_thick_by_direct_absorption_percent": 8.6}, "ground_state": {"method": "r²SCAN+rVV10", "program": "dft", "energy_above_hull_meV_per_atom": 357, "magnetic_order": "none"}, "notes_on_the_results": {"notes": ["Every transition is moved up by 0.72 eV, which makes the least direct gap 2.70 eV, as in HSE06. That is also its band gap.", "The transition across r²SCAN+rVV10's least direct gap, at the zone-boundary point k = (0.5, 0.5, 0), is forbidden or nearly so: its Kane energy 2|p|²/m is under 0.01 eV. The first transition at that point whose mean Kane energy is 1 eV or more lies 2.23 eV higher.", "Some polarisation reaches 1 per μm at 2.70 eV, and at 3.40 eV all of them do, a spread of 0.70 eV. The first polarisation lies at 36° from c and the last at 40° from b, 79° apart.", "Up to 10 eV, the mean ε₂, smoothed by 0.1 eV, has 6 peaks, of which the lowest in energy and the most prominent are 4.1 at 3.0 eV, 3.0 at 4.9 eV, 3.5 at 5.4 eV and 2.2 at 6.3 eV.", "The mean index rises by 0.2562 from 656 to 486 nm, for an Abbe number of 4.2, which doesn't count, since the crystal absorbs at or near those wavelengths.", "Sunlight (AM1.5G) offers 4.0 mA/cm² above the band gap of 2.70 eV, of which a film 500 nm thick on a mirror, with no reflection at its front, absorbs 3.9. With only the radiative loss of a perfect absorber with that gap, a film's efficiency would be 8.6%.", "The remaining notes are on the crystal's structure and ground state.", "Its volume ends 7% smaller and its cell's b ends 9% shorter than in the measured structure from which it began. The calculation leaves out thermal and zero-point expansion.", "In our tests on crystals of molecules, so narrow a gap in r²SCAN+rVV10 was typically 25 to 40% narrower than HSE06's, which may itself be too narrow."]}, "run_times": {"this_property": ["HSE06 single point with band energies (54 atoms, 20 k-points, bands at 7 k-points): 66 s on 32 vCPUs (Intel Xeon).", "r²SCAN+rVV10 single point with independent-particle optics (54 atoms, 30 k-points, 223 bands, k·p interpolation between the k-points): 49 s on 16 vCPUs (Intel Xeon).", "r²SCAN+rVV10 single point with independent-particle optics (54 atoms, 30 k-points, 1 k-point for the optics, 71 empty bands): 32 s on 16 vCPUs (AMD EPYC).", "Together these used 57 vCPU-minutes."]}}